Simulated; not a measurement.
{"formula": "TiVMo3", "space_group": "Cmcm", "property": "plasma frequency and Fermi velocity", "method": {"name": "r²SCAN", "program": "The DFT code and BoltzTraP2 26.3.1", "known_error": "In our tests on 28 metals, its plasma frequencies missed the measured ones by 13% in the median and were mostly too high, most of all in the magnets Fe and FeSn, at 1.7 and 2.6 times the measured."}, "notes": ["BoltzTraP2 interpolated the bands from 1625 irreducible k-points. The sums over the Fermi surface are at 300 K, without spin–orbit coupling. The plasma frequency is Drude's, unscreened. All electrons are taken to have one mean free path λ, which isn't calculated. Correlations that make electrons heavier are left out."], "structure": {"cell": {"a": 4.359, "b": 15.532, "c": 4.461}, "sites": [["Ti", "4c", 0, 0.0524, 0.25], ["V", "4c", 0, 0.247, 0.25], ["Mo", "4c", 0, 0.4465, 0.25], ["Mo", "4c", 0, 0.6536, 0.25], ["Mo", "4c", 0, 0.8485, 0.25]], "relaxed_in": "r²SCAN", "starting_structure": "a calculated one from the Alexandria database"}, "values": {"plasma_frequency_eV": 5.62, "rms_fermi_velocity_1e5_m_per_s": 4.47, "resistivity_times_mean_free_path_1e-16_ohm_m2": 7.62, "lowest_plasma_frequency_eV": 4.53, "highest_plasma_frequency_eV": 6.55, "resistivity_times_mean_free_path_along_best_axis_1e-16_ohm_m2": 5.93, "resistivity_times_mean_free_path_along_worst_axis_1e-16_ohm_m2": 11.6}, "ground_state": {"method": "r²SCAN", "program": "dft", "energy_above_hull_meV_per_atom": 35, "magnetic_order": "none"}, "notes_on_the_results": {"notes": ["The plasma frequency is 6.55 eV along c, 5.59 along a and 4.53 along b, with a root mean square of 5.62. On their own k-mesh, these sums have 0.91 states per eV and atom at the Fermi level.", "The resistivity times λ is 5.93 × 10⁻¹⁶ Ω m² along c, 7.21 along a and 11.6 along b, with a harmonic mean of 7.62."]}, "run_times": {"this_property": ["r²SCAN single point with band energies, 8 runs (10 atoms, 336 k-points): from 9 s (bands at 112 k-points) to 19 s (bands at 320 k-points) on 16 vCPUs (AMD EPYC), summing to 2.1 min.", "BoltzTraP2, band interpolation and Boltzmann transport, 4 runs (10 atoms, 11 bands): from 7 s (112 irreducible k-points) to 22 s (1,625 irreducible k-points) on 4 vCPUs (AMD EPYC), summing to 44 s.", "Together these used 37 vCPU-minutes."]}}